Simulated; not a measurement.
{"formula": "Hf2NbRu5B2", "space_group": "P4/mbm", "property": "optical response and colour of a metal", "method": {"name": "r²SCAN", "program": "dft", "known_error": "In our tests on 21 metals, its reflectance near 633 nm missed the measured one by 4 percentage points in the median, but by 19 to 28 in copper, TiN and AuAl₂, and in an earlier test by 38 in VN."}, "notes": ["The spectrum is that of independent particles, without local fields or spin–orbit coupling. The free electrons' damping isn't calculated, but taken as 0.1 eV. The transitions between bands are smeared by 0.1 eV, and their lifetimes, which would smooth peaks and dips, are left out.", "A reflectance is a flat surface's at normal incidence, and the colour is that of its mirror reflection in daylight. They and ε are means over polarisations. The film is free-standing and has that mean ε, and the sunlight is AM1.5G. The sphere is far smaller than the wavelength, and a value for a range is a mean over photon energy.", "The lowest plasmon is taken as the first energy at which ε₁ rises through zero with an ε₂ under 2, or under 5 if that zero is sharp. The strongest peak of energy loss can lie far higher. Over 8 eV ε₁ often grazes zero, so the plasmon can be many eV wide, and another zero could have counted. Its energy hasn't been tested against measurement."], "values": {"unscreened_plasma_energy_of_free_electrons_eV": 2.8, "least_unscreened_plasma_energy_over_polarisations_eV": 2.64, "polarisation_of_plasmon_and_onset": "along c", "lowest_plasmon_eV": 14.96, "interband_onset_eV": null, "reflectance_percent": {"450 nm": 56, "550 nm": 56, "633 nm": 56, "650 nm": 56}, "permittivity_at_633_nm": {"ε1": 24, "ε2": 29}, "interband_ε2": {"0.5 eV": 20, "0.75 eV": 11, "1 eV": 13, "1.25 eV": 15, "1.5 eV": 20, "2 eV": 30, "3 eV": 27, "5 eV": 15}, "colour_CIELAB": {"L*": 79, "a*": 0, "b*": 0, "C*": 0}, "sunlight_absorbed_by_an_opaque_piece_percent": 47, "daylight_through_a_10_nm_film_percent": 13, "width_of_hyperbolic_range_eV": 0.0, "absorption_of_a_small_sphere_in_water_um2_per_um3": {"400 to 700 nm": 6.7, "700 to 1350 nm": 2.2}, "mean_interband_ε2_from_800_to_2500_nm": 15}, "structure": {"cell": {"a": 9.407, "c": 3.087}, "sites": [["Hf", "4g", 0.1756, 0.6756, 0], ["Nb", "2a", 0, 0, 0], ["Ru", "2c", 0, 0.5, 0.5], ["Ru", "8j", 0.0706, 0.2178, 0.5], ["B", "4g", 0.3788, 0.8788, 0]], "relaxed_in": "r²SCAN", "starting_structure": "a calculated one from the Alexandria database"}, "ground_state": {"method": "r²SCAN", "program": "dft", "energy_above_hull_meV_per_atom": 0, "magnetic_order": "none"}, "notes_on_the_results": {"notes": ["The free electrons' plasma energy is 2.80 eV (2.6 across c and 3.1 along c). The plasmon is given for light polarised along c, where the crystal conducts best. That polarisation's ε₁ first rises through zero at 0.55 eV, but with an ε₂ of 13 that is too damped to count as a plasmon. The lowest zero that is sharp, or has little loss, is the plasmon at 14.96 eV.", "Up to 8 eV, the mean ε₂ of the transitions between bands has a local peak of 30 at 2.2 eV. For light polarised along c, the ε₂ of the transitions between bands is already over 1 at 0.3 eV, the lowest energy that is looked at, so no onset is given. A clear window, in which it stays under 1 just above the plasmon, is looked for only where the plasmon lies under 5 eV.", "The absorption of a small sphere of it in water has no strong, clear peak between 0.5 and 5 eV, but rises to 36 μm² per μm³ by 5 eV. The sphere's plasmon needs ε₁ near −3.5 and a small ε₂.", "From 4.03 eV to 4.43 eV, ε₁ is negative for one polarisation and positive for another, and that is the widest of several such stretches. But to count as hyperbolic it has to be larger in size than ε₂ in both, and no such range is 0.05 eV wide. Within that stretch it comes nearest at 4.24 eV, where ε is 1.4 + 17i across c and −2.8 + 17i along c."]}, "run_times": {"this_property": ["r²SCAN single point with independent-particle optics (20 atoms, 224 k-points, 112-point k-mesh for the optics, 317 bands, k·p interpolation between the k-points): 6.1 min on 4 vCPUs (Intel Xeon)."]}}